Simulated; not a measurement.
{"formula": "Bi2Si3O9", "space_group": "P6_3/m", "property": "refractive index and optical absorption", "method": {"name": "r²SCAN by independent particles, moved to HSE06's gap, without excitons, local fields, phonons or spin–orbit coupling", "program": "dft", "known_error": "In our tests on 54 crystals with direct gaps over 1.2 eV, it missed the refractive index measured below the gap by 3% on average, while Abbe numbers were about a quarter too high, and absorption near the edge was often only half the measured."}, "notes": ["If p, d or f levels of Bi form a band edge, spin–orbit coupling mixes them, which can brighten a weak or forbidden transition, though not one that parity forbids.", "The onsets share the error of HSE06's gap. In our tests on 56 compounds of Tl, Pb or Bi, HSE06 without spin–orbit coupling missed the measured gap by 0.5 eV on average, and was usually too wide.", "The remaining notes are on the crystal's structure and ground state.", "With spin–orbit coupling a gap in r²SCAN is usually too narrow, so it needn't be nearer the real one than the gap without."], "caution": "Some of these results are doubtful; see the notes after them.", "structure": {"cell": {"a": 6.844, "c": 9.509}, "sites": [["Bi", "4f", "1/3", "2/3", 0.0253], ["Si", "6h", 0.2793, 0.0653, 0.25], ["O", "6h", 0.0565, 0.8102, 0.25], ["O", "12i", 0.0787, 0.6632, 0.6086]], "relaxed_in": "r²SCAN", "starting_structure": "a calculated one from the Materials Project"}, "values": {"refractive_index_at_long_wavelengths": 1.83, "electronic_permittivity": 3.34, "refractive_index_at_589_nm": 1.86, "refractive_index_at_589_nm_by_polarisation": {"across c": 1.87, "along c": 1.83}, "birefringence_at_long_wavelengths": 0.035, "birefringence_at_589_nm": 0.039, "abbe_number": 40, "onset_of_direct_absorption_at_1_per_μm_eV": 5.83, "onset_above_band_gap_eV": 0.74, "onset_of_direct_absorption_at_10_per_μm_eV": 6.25, "direct_absorption_at_589_nm_per_μm": 0, "efficiency_of_an_ideal_solar_cell_0.5_μm_thick_by_direct_absorption_percent": 0.0}, "ground_state": {"method": "r²SCAN", "program": "dft", "energy_above_hull_meV_per_atom": 3, "magnetic_order": "none"}, "notes_on_the_results": {"notes": ["Every transition is moved up by 0.79 eV, which makes the least direct gap 5.09 eV, as in HSE06. That is also its band gap.", "The transition across r²SCAN's least direct gap, at Γ, is forbidden or nearly so: its Kane energy 2|p|²/m is under 0.01 eV. The first transition at that point whose mean Kane energy is 1 eV or more lies 1.51 eV higher.", "Direct absorption that is under 1 per μm, but can still matter in a thick piece, begins at the least direct gap of 5.09 eV.", "The polarisations' onsets lie close together: their spread, from where one reaches 1 per μm to where all do, is 0.01 eV.", "Up to 12 eV, the mean ε₂, smoothed, has peaks of 4.9 at 7.5 eV and 2.3 at 10.5 eV.", "Spin–orbit coupling, which is left out, narrows the least direct gap by 0.30 eV, and may move the onsets by as much.", "The remaining notes are on the crystal's structure and ground state.", "Without spin–orbit coupling, a wide gap in r²SCAN of an oxide of Bi is typically within about 10% of the measured edge of absorption."]}, "run_times": {"this_property": ["HSE06 single point (28 atoms, 18 k-points): 63 s on 16 vCPUs (Intel Xeon).", "r²SCAN single point with independent-particle optics, 2 runs (28 atoms, 48 k-points): 8 s (1 k-point for the optics, 48 empty bands) and 5.5 min (83 empty bands) on 4 vCPUs (AMD EPYC).", "Together these used 39 vCPU-minutes."]}}